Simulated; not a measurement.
{"reaction": "[Bi(C₆H₅N₃)(H₂O)₇]³⁺ ⇌ [Bi(C₆H₅N₃)(OH)(H₂O)₆]²⁺ + H⁺", "what": "Loss of a proton from Bi(III) with 1 × benzotriazole, at a net charge of +3", "ligand": {"name": "benzotriazole", "as_a_neutral_molecule": "C₆H₅N₃", "SMILES_without_its_movable_protons,_and_with_its_donors_numbered": "c12ccccc1[n-:1][n:2][n:3]2"}, "about": "An equilibrium in water at 25 °C and infinite dilution, of the sort that decides what wet etches, cleans and polishes dissolve and keep in solution. A complex here has one central atom, and is given in its lowest form found, with whatever number of bound waters that has. Ions and ligands are crossed to fill series, so many of these species would really precipitate, polymerise or react further, or form too slowly to be seen, and none of that is considered.", "series": ["Loss of a proton from M(III) with 1 × benzotriazole, at a net charge of +3", "Loss of a proton from Bi(III) with 1 × L, at a net charge of +3", "Loss of a proton from Bi(III) with n × benzotriazole, at a net charge of +3", "Loss of a proton from Bi(III) with 1 × benzotriazole, at a net charge of q"], "method": {"solvent": "There are two models of the water, both inside a continuum. The fuller one gives each solute 12 explicit outer waters, beyond any that are bound to its centre. The other has no outer waters. The continuum has no hydrogen bonds, and hydrates small or highly charged ions too weakly, so without outer waters a reaction that neutralises charge is often too favourable by many powers of ten.", "structures": "The learned potential OrbMol-v2, with a cheap continuum and corrections from DFT, searched the number of bound waters, the donors, the protons' places, the shape and the conformation. The lowest forms were then relaxed in B3LYP-D4 by PySCF, in C-PCM water with SMD's radii, with def2-SVP on H to F, def2-TZVP on heavier atoms (less the main groups' f functions), and diffuse functions on N, chalcogens and halogens. They were ranked by their free energy in ωB97M-V, the main method, less 8 kJ/mol for each bound water, which is our estimate of its gain from outer waters. The lowest was given outer waters, as were any close second and any likely form with one or two more bound waters, which may last only among outer ones. The lowest of those was then taken, by that method and the potential's vibrations, or by DFT's own where those were in doubt. It's used in every method. The model with no outer waters uses the form from which that cluster was begun, which needn't be its own lowest. Except under its clusters, a species is described below as it is with no outer waters.", "outer_waters": "The learned potential searched about 250 arrangements of the outer waters on that form, and B3LYP-D4 relaxed the whole of the likeliest cluster in which the solute keeps its protons and ligands. Its vibrations are from one-sided differences of DFT's forces, less the potential's estimate of their anharmonic error. A solute X has the chemical potential of X(H₂O)₁₂, less that of (H₂O)₁₂ at a twelfth of the liquid's concentration. One minimum so stands for the liquid's many arrangements. Bound waters may come off as it relaxes, which leaves more than 12 outer ones, and those further ones are subtracted at water's own chemical potential. The solute's conformation isn't searched again among the waters, so it may keep an inner hydrogen bond that they would really open. A free ligand, or an ion with only water's ligands, usually has the mean of two or three independent searches. Any CCSD(T) value with outer waters is ωB97M-V's, plus what CCSD(T) changes in the reaction without them, in which each proton is for this counted as H₃O⁺ less H₂O. There is none if a species has another form among the waters.", "free_energies": "All methods share the terms for nuclear motion: a rigid rotor with B3LYP-D4's unscaled harmonic vibrations, from differences of its forces, with Grimme's free-rotor entropy for modes under about 100 cm⁻¹. Small imaginary wavenumbers, which waters' nearly free turns often give, count as real. The terms include the spin's multiplicity and the symmetry number, which for a complex and its clusters is that of its donors on the nearest ideal polyhedron, halved if it's chiral and its ligand isn't. A linear complex has the whole molecule's, if that is larger. Other forms, conformers and orbital degeneracy aren't counted. Solutes are at 1 mol/L, and water is the pure liquid.", "energies": "Final energies are single points by PySCF, in the def2-TZVPD basis with density fitting, in SMD's continuum of water at 25 °C, with SMD18's radii for Br and I and at least 2 Å for each metal. Elements past Kr have def2's scalar-relativistic core potentials, and there is no other relativity, no spin–orbit coupling and no counterpoise correction. The second continuum is C-PCM, with 1.2 times the van der Waals radii (1.32 Å for H, and at least 2.4 Å for metals) and no surface tensions. The values in a vacuum are on the same structures. There most ions with two or more negative charges don't bind their last electrons, which only the basis holds in.", "water": "With outer waters, a water molecule's chemical potential is the step from (H₂O)₁₂ to (H₂O)₁₃, by the means of about 16 searches of each. Without them, it's that of one molecule in the continuum, at 55.34 mol/L.", "protons": "With outer waters, the proton's chemical potential is calculated, as the step from (H₂O)₁₂ to H⁺(H₂O)₁₂. Without them it isn't calculated: its hydration free energy is −1112.5 kJ/mol, which Tissandier and colleagues derived from measurements (as given by Kelly, Cramer and Truhlar, J. Phys. Chem. B 111, 408).", "properties": "Charges, spins and Wiberg's bond orders are of ωB97M-V's orbitals in SMD, in intrinsic atomic orbitals that are built on the free atoms' Hartree–Fock orbitals. The frontier levels are that calculation's too, where the lowest empty one is often a diffuse state, and the dipole is about the centre of mass.", "tests": "Of 464 species that were searched again with twice the starts, 13 came out over 14 kJ/mol lower with outer waters, which is 2.5 powers of ten in a constant, and 13 as much higher. The largest fall was 25 kJ/mol. Of 925 searches of outer waters on ions that had several, 1 ended over 25 kJ/mol above their middle one, or the lower of two. Such a stray is left out, but wouldn't be noticed in a complex with a ligand, which nearly always has only one. In 189 reactions with no outer waters, ωB97M-V/def2-QZVPPD was 2.9 kJ/mol from the main method on average (4.2% of their free energies' mean size). In 189 reactions with no outer waters, ωB97M-V by Psi4 was 0.9 kJ/mol from the main method on average (1.3% of their free energies' mean size).", "runs": "The runs below include those on rival forms, whose warnings needn't apply to the forms that are used."}, "results": [{"model": "with 12 outer waters", "equation": "[Bi(C₆H₅N₃)(H₂O)₇]³⁺ ⇌ [Bi(C₆H₅N₃)(OH)(H₂O)₆]²⁺ + H⁺", "known_error": "Against 183 pKa values of complexes and oxoacids that were measured, or follow from measured constants, ωB97M-V's values with 12 outer waters were 1.6 powers of ten off on average (26% of their mean size), with a mean error of −0.3. The other methods' average misses were: PBE0-D3(BJ) 2.2, r²SCAN-D4 2.6, CCSD(T) 2.1 (on 81). Between like-charged cases that differ only in the ion or the ligand, the 1548 changes were off by 55% of their measured mean size, and 90% of the 1221 of a power of ten or more had the right sign. Within one oxidation state, the 563 changes were off by 80% of their measured mean size, and 85% of the 362 of a power of ten or more had the right sign. The check of ωB97M-V, whose marks were 2 powers of ten, 50% and 85%, was missed. For the 15 with this case's charges, the mean error was −0.6, with a standard deviation of 1.4. For the 4 with this ion, the mean error was +0.4. Too few have this ligand to give an error for those.", "scatter": "Independent searches of one solute's outer waters scatter by about 6 kJ/mol, which here is a standard deviation of about 1.4 in the value.", "pKa": {"ωB97M-V": 0.5, "PBE0-D3(BJ)": 0.0, "r²SCAN-D4": -0.7}, "agreement": "The 3 methods differ in sign, and span 1.2. They share the structures and the model of the water, whose errors aren't in that spread."}, {"model": "with no outer waters", "equation": "[Bi(C₆H₅N₃)(H₂O)₈]³⁺ ⇌ [Bi(C₆H₅N₃)(OH)(H₂O)₆]²⁺ + H₂O + H⁺", "known_error": "Against 184 pKa values of complexes and oxoacids that were measured, or follow from measured constants, ωB97M-V's values with no outer waters were 3.7 powers of ten off on average (61% of their mean size), with a mean error of −1.6. The other methods' average misses were: PBE0-D3(BJ) 3.7, r²SCAN-D4 3.6, LC-ωPBE-D3(BJ) 3.8, CCSD(T) 4.3 (on 98). Between like-charged cases that differ only in the ion or the ligand, the 1583 changes were off by 91% of their measured mean size, and 87% of the 1256 of a power of ten or more had the right sign. Within one oxidation state, the 564 changes were off by 118% of their measured mean size, and 85% of the 363 of a power of ten or more had the right sign. The check of ωB97M-V, whose marks were 2 powers of ten, 50% and 85%, was missed. For the 15 with this case's charges, the mean error was −6.8, with a standard deviation of 3.8. For the 4 with this ion, the mean error was −2.9. Too few have this ligand to give an error for those.", "pKa": {"ωB97M-V": -0.6, "PBE0-D3(BJ)": 1.3, "r²SCAN-D4": 1.2, "LC-ωPBE-D3(BJ)": 1.3}, "agreement": "The 4 methods differ in sign, and span 1.9. They share the structures and the model of the water, whose errors aren't in that spread.", "in_another_continuum": {"ωB97M-V in C-PCM": -4.5}}], "free_energy's_parts_kJ_per_mol": {"ωB97M-V energy in a vacuum": 420.8, "ωB97M-V SMD solvation": 773.0, "the protons' cited hydration": -1112.5, "B3LYP-D4 nuclear motion, with spin and symmetry": -84.7, "total with no outer waters": -3.4, "ωB97M-V change to the model with outer waters": 6.4, "total with 12 outer waters": 3.0}, "species": [{"species": "[Bi(C₆H₅N₃)(H₂O)₈]³⁺", "spin": "singlet", "coordination_number": 9, "shape": "tricapped trigonal prismatic", "bonds_to_the_centre": [{"donor": "ring N (like atom 1) of C₆H₅N₃", "B3LYP-D4_lengths_Å": [2.556], "ωB97M-V_bond_orders": [0.29]}, {"donor": "H₂O", "B3LYP-D4_lengths_Å": [2.523, 2.538, 2.549, 2.575, 2.576, 2.587, 2.598, 2.65], "ωB97M-V_bond_orders": [0.23, 0.23, 0.22, 0.2, 0.2, 0.2, 0.19, 0.17]}], "ωB97M-V_charges_e": {"Bi": 1.8, "C₆H₅N₃": 0.23, "H₂O, on average": 0.12}, "the_ligands'_movable_protons_are_on": {"ring N (like atom 1)": 1}, "most_positive_proton": {"on": "O", "ωB97M-V_charge_e": 0.432, "B3LYP-D4_bond_length_Å": 0.972}, "ωB97M-V_levels_eV": {"highest filled": -9.385, "lowest empty": 0.084}, "ωB97M-V_dipole_D": 7.41, "ωB97M-V_SMD_solvation_energy_kJ_per_mol": -1622.3, "B3LYP-D4_zero_point_energy_kJ_per_mol": 796.5, "symmetry_number": 1, "searched": {"relaxations by the learned potential": 220, "constitutions ranked by DFT": 32, "forms that DFT began to relax": 9}, "other_forms": [{"form": "[Bi(C₆H₅N₃)(H₂O)₇]³⁺", "spin": "singlet", "shape": "square antiprismatic", "donors": {"ring N (like atom 1) of C₆H₅N₃": 1, "H₂O": 7}, "the_ligands'_movable_protons_are_on": {"ring N (like atom 1)": 1}, "free_energy_above_it_with_no_outer_waters_kJ_per_mol": {"ωB97M-V": -3.1, "PBE0-D3(BJ)": -8.2, "r²SCAN-D4": -2.0, "LC-ωPBE-D3(BJ)": -10.2}}, {"form": "[Bi(C₆H₅N₃)(H₂O)₆]³⁺", "spin": "singlet", "shape": "capped trigonal prismatic", "donors": {"ring N (like atom 1) of C₆H₅N₃": 1, "H₂O": 6}, "the_ligands'_movable_protons_are_on": {"ring N (like atom 1)": 1}, "free_energy_above_it_with_no_outer_waters_kJ_per_mol": {"ωB97M-V": 5.9, "PBE0-D3(BJ)": -2.7, "r²SCAN-D4": 8.4, "LC-ωPBE-D3(BJ)": -5.1}}], "B3LYP-D4_harmonic_wavenumbers_cm⁻¹": "20i 15 27 34 63 73 81 87 88 94 97 105 107 117 124 126 135 141 143 148 158 177 180 186 194 198 200 213 215 223 227 236 241 245 282 289 313 372 420 424 436 445 446 457 470 472 489 517 532 548 551 556 566 567 580 589 637 644 699 702 774 794 802 884 915 990 1016 1034 1050 1135 1148 1182 1268 1308 1320 1355 1425 1433 1484 1543 1552 1554 1559 1567 1569 1574 1578 1580 1643 1680 3195 3206 3223 3252 3556 3570 3732 3736 3737 3743 3744 3746 3747 3790 3815 3818 3823 3823 3825 3826 3828", "B3LYP-D4_atoms_Å": "Bi 0.000 0.000 0.000; C 1.684 -1.881 4.049; C 2.471 -1.862 5.212; C 3.132 -0.672 5.474; C 3.019 0.459 4.618; C 2.241 0.439 3.473; C 1.563 -0.763 3.195; N 0.727 -1.137 2.170; N 0.355 -2.370 2.341; N 0.909 -2.832 3.451; H 2.554 -2.733 5.863; H 3.761 -0.597 6.364; H 3.566 1.368 4.877; H 2.153 1.304 2.817; O -2.234 -0.446 1.143; O -0.408 -2.485 -0.323; O 2.251 -1.228 -0.419; O 1.963 1.574 0.184; O -0.348 1.754 1.870; O -1.052 2.199 -0.830; O 0.929 0.276 -2.386; O -1.928 -0.322 -1.790; H 0.724 -3.792 3.746; H -2.238 -0.148 2.067; H -2.425 -1.399 1.180; H -0.331 -2.882 0.571; H -1.320 -2.649 -0.611; H 2.944 -0.918 0.186; H 2.185 -2.185 -0.265; H 2.208 1.930 -0.687; H 1.695 2.341 0.718; H -1.122 2.293 1.636; H -0.530 1.414 2.761; H -1.504 1.995 -1.666; H -0.388 2.873 -1.049; H 1.651 -0.371 -2.462; H 0.306 0.060 -3.099; H -2.765 -0.553 -1.356; H -1.748 -1.056 -2.399", "forms_compared_with_outer_waters": {"about": "Each is from its own search, and as DFT left it. Their free energies are by ωB97M-V and the learned potential's vibrations, and are unsure by about 10 kJ/mol. ", "forms": [{"form": "[Bi(C₆H₅N₃)(H₂O)₇]³⁺", "spin": "singlet", "shape": "dodecahedral", "donors": {"ring N (like atom 1) of C₆H₅N₃": 1, "H₂O": 7}, "the_ligands'_movable_protons_are_on": {"ring N (like atom 1)": 1}, "free_energy_kJ_per_mol": 0}, {"form": "[Bi(C₆H₅N₃)(H₂O)₇]³⁺", "spin": "singlet", "shape": "square antiprismatic", "donors": {"ring N (like atom 1) of C₆H₅N₃": 1, "H₂O": 7}, "the_ligands'_movable_protons_are_on": {"ring N (like atom 1)": 1}, "free_energy_kJ_per_mol": 4}]}, "its_clusters_with_outer_waters": [{"its_form_in_this_cluster": {"form": "[Bi(C₆H₅N₃)(H₂O)₇]³⁺", "spin": "singlet", "shape": "dodecahedral", "donors": {"ring N (like atom 1) of C₆H₅N₃": 1, "H₂O": 7}, "the_ligands'_movable_protons_are_on": {"ring N (like atom 1)": 1}}, "hydrogen_bonds_given_to_the_outer_waters": 12, "hydrogen_bonds_taken_from_them": 5, "ωB97M-V_charge_on_them_e": 0.58, "B3LYP-D4_bonds_to_the_centre_Å": {"ring N (like atom 1) of C₆H₅N₃": [2.596], "H₂O": [2.472, 2.512, 2.515, 2.523, 2.536, 2.568, 2.63]}, "ωB97M-V_chemical_potential_less_that_with_no_outer_waters_kJ_per_mol": -14.8}], "the_first_cluster's_B3LYP-D4_atoms_Å": "Bi 0.000 0.000 0.000; C 2.383 -1.421 3.934; C 3.308 -1.238 4.976; C 4.019 -0.049 4.949; C 3.824 0.925 3.930; C 2.910 0.743 2.905; C 2.180 -0.462 2.918; N 1.219 -0.969 2.077; N 0.841 -2.134 2.509; N 1.516 -2.425 3.610; H 3.452 -1.989 5.752; H 4.754 0.150 5.732; H 4.416 1.842 3.962; H 2.762 1.486 2.125; O -2.276 -0.023 1.063; O -0.708 -2.518 0.280; O 1.800 -1.415 -1.162; O 2.100 1.352 -0.443; O -0.011 1.710 1.855; O -0.705 2.160 -0.971; O 1.944 1.741 -3.072; O -1.097 -0.603 -2.181; H 1.348 -3.311 4.089; H -2.105 -0.060 2.035; H -2.764 -0.858 0.821; H -0.403 -2.736 1.186; H -1.700 -2.576 0.282; H 2.672 -1.291 -0.708; H 1.605 -2.381 -1.185; H 2.066 1.550 -1.430; H 2.025 2.211 0.003; H -0.644 2.438 1.645; H -0.396 1.266 2.644; H -0.962 2.208 -1.919; H -1.243 2.779 -0.423; H 2.144 0.851 -3.442; H 1.005 1.879 -3.316; H -2.065 -0.812 -2.143; H -0.694 -1.365 -2.678; O 0.783 -3.935 -1.445; H 1.099 -4.809 -1.173; H 0.132 -3.633 -0.765; O -0.061 -2.609 -3.692; H 0.730 -2.108 -3.987; H 0.269 -3.228 -3.002; O -3.669 -1.456 -2.379; H -3.443 -2.029 -3.159; H -4.369 -0.854 -2.673; O -1.880 3.552 1.005; H -2.791 3.169 1.082; H -1.956 4.510 1.123; O -1.461 0.200 3.677; H -2.060 0.609 4.320; H -1.073 -0.564 4.134; O -3.367 -2.287 0.185; H -3.626 -2.085 -0.745; H -4.083 -2.829 0.596; O 2.200 -0.933 -3.823; H 3.056 -1.270 -4.128; H 2.165 -1.129 -2.854; O 4.105 -0.540 -0.062; H 3.575 0.286 -0.032; H 4.282 -0.761 0.865; O -5.352 -3.795 1.323; H -5.051 -4.670 1.615; H -5.744 -3.395 2.115; O -2.715 -3.025 -4.369; H -2.910 -2.754 -5.279; H -1.748 -2.876 -4.255; O -0.835 1.708 -3.620; H -1.015 0.789 -3.309; H -1.447 1.886 -4.349; O -4.121 2.055 0.986; H -4.660 1.993 1.789; H -3.538 1.260 1.005"}, {"species": "[Bi(C₆H₅N₃)(OH)(H₂O)₆]²⁺", "spin": "singlet", "coordination_number": 8, "shape": "distorted dodecahedral", "bonds_to_the_centre": [{"donor": "ring N (like atom 1) of C₆H₅N₃", "B3LYP-D4_lengths_Å": [2.822], "ωB97M-V_bond_orders": [0.14]}, {"donor": "OH", "B3LYP-D4_lengths_Å": [2.158], "ωB97M-V_bond_orders": [0.66]}, {"donor": "H₂O", "B3LYP-D4_lengths_Å": [2.508, 2.513, 2.556, 2.572, 2.578, 2.941], "ωB97M-V_bond_orders": [0.23, 0.24, 0.22, 0.2, 0.2, 0.08]}], "ωB97M-V_charges_e": {"Bi": 1.77, "C₆H₅N₃": 0.14, "H₂O, on average": 0.11, "OH": -0.57}, "the_ligands'_movable_protons_are_on": {"ring N (like atom 1)": 1}, "most_positive_proton": {"on": "O", "ωB97M-V_charge_e": 0.432, "B3LYP-D4_bond_length_Å": 0.972}, "ωB97M-V_levels_eV": {"highest filled": -9.241, "lowest empty": 0.277}, "ωB97M-V_dipole_D": 4.28, "ωB97M-V_SMD_solvation_energy_kJ_per_mol": -818.5, "B3LYP-D4_zero_point_energy_kJ_per_mol": 696.6, "symmetry_number": 1, "searched": {"relaxations by the learned potential": 220, "constitutions ranked by DFT": 32, "forms that DFT began to relax": 9}, "other_forms": [{"form": "[Bi(C₆H₅N₃)(OH)(H₂O)₄]²⁺", "spin": "singlet", "shape": "pentagonal pyramidal", "donors": {"ring N (like atom 1) of C₆H₅N₃": 1, "H₂O": 4, "OH": 1}, "the_ligands'_movable_protons_are_on": {"ring N (like atom 1)": 1}, "free_energy_above_it_with_no_outer_waters_kJ_per_mol": {"ωB97M-V": -21.2, "PBE0-D3(BJ)": -21.1, "r²SCAN-D4": -17.2, "LC-ωPBE-D3(BJ)": -27.8}}, {"form": "[Bi(C₆H₄N₃)(H₂O)₇]²⁺", "spin": "singlet", "shape": "dodecahedral", "donors": {"ring N (like atom 2) of C₆H₄N₃": 1, "H₂O": 7}, "free_energy_above_it_with_no_outer_waters_kJ_per_mol": {"ωB97M-V": 7.1, "PBE0-D3(BJ)": 2.7, "r²SCAN-D4": 1.2, "LC-ωPBE-D3(BJ)": 9.9}}], "B3LYP-D4_harmonic_wavenumbers_cm⁻¹": "24 28 34 35 45 56 58 71 82 88 98 102 108 111 118 131 144 151 160 163 171 178 184 200 203 209 223 226 242 271 274 314 329 362 393 423 427 444 446 460 494 502 525 545 548 562 580 624 642 657 702 773 776 786 796 804 886 914 990 1010 1031 1041 1129 1142 1157 1264 1296 1319 1350 1421 1433 1484 1540 1560 1568 1574 1579 1580 1582 1642 1680 3193 3203 3218 3221 3482 3578 3631 3739 3742 3744 3769 3781 3786 3792 3819 3821 3825 3851", "B3LYP-D4_atoms_Å": "Bi 0.000 0.000 0.000; C -0.587 -0.532 -4.959; C -1.327 -0.930 -6.085; C -2.411 -1.759 -5.833; C -2.755 -2.182 -4.519; C -2.022 -1.790 -3.410; C -0.919 -0.948 -3.650; N -0.008 -0.383 -2.795; N 0.829 0.330 -3.482; N 0.509 0.260 -4.774; H -1.063 -0.605 -7.092; H -3.024 -2.100 -6.670; H -3.621 -2.835 -4.389; H -2.276 -2.111 -2.399; O -1.075 -2.296 0.465; O 1.832 1.335 -1.085; O -1.797 0.248 1.823; O -0.597 2.472 0.251; O -2.529 1.009 -1.111; O 1.340 0.046 1.691; O 1.743 -1.697 -0.611; H 1.066 0.765 -5.464; H -0.456 -3.022 0.282; H -1.346 -2.417 1.391; H 2.705 1.009 -0.810; H 1.781 1.174 -2.055; H -1.619 -0.323 2.588; H -1.801 1.153 2.176; H -1.416 2.468 -0.284; H 0.037 3.019 -0.241; H -2.647 0.837 -2.058; H -3.330 0.659 -0.691; H 0.898 0.463 2.448; H 1.509 -2.202 -1.408; H 1.876 -2.359 0.088", "forms_compared_with_outer_waters": {"about": "Each is from its own search, and as DFT left it. Their free energies are by ωB97M-V and the learned potential's vibrations, and are unsure by about 10 kJ/mol. ", "forms": [{"form": "[Bi(C₆H₅N₃)(OH)(H₂O)₆]²⁺", "spin": "singlet", "shape": "dodecahedral", "donors": {"ring N (like atom 1) of C₆H₅N₃": 1, "H₂O": 6, "OH": 1}, "the_ligands'_movable_protons_are_on": {"ring N (like atom 1)": 1}, "free_energy_kJ_per_mol": 0}, {"form": "[Bi(C₆H₅N₃)(OH)(H₂O)₄]²⁺", "spin": "singlet", "shape": "pentagonal pyramidal", "donors": {"ring N (like atom 1) of C₆H₅N₃": 1, "H₂O": 4, "OH": 1}, "the_ligands'_movable_protons_are_on": {"ring N (like atom 1)": 1}, "free_energy_kJ_per_mol": 9}]}, "its_clusters_with_outer_waters": [{"hydrogen_bonds_given_to_the_outer_waters": 10, "hydrogen_bonds_taken_from_them": 5, "ωB97M-V_charge_on_them_e": 0.36, "B3LYP-D4_bonds_to_the_centre_Å": {"ring N (like atom 1) of C₆H₅N₃": [2.747], "OH": [2.247], "H₂O": [2.435, 2.472, 2.541, 2.596, 2.638, 2.845]}, "ωB97M-V_chemical_potential_less_that_with_no_outer_waters_kJ_per_mol": -24.4}], "the_first_cluster's_B3LYP-D4_atoms_Å": "Bi 0.000 0.000 0.000; C -0.834 -0.797 -4.825; C -1.492 -1.440 -5.889; C -2.577 -2.231 -5.542; C -3.003 -2.383 -4.192; C -2.354 -1.750 -3.145; C -1.248 -0.945 -3.483; N -0.393 -0.201 -2.712; N 0.483 0.368 -3.485; N 0.245 0.034 -4.748; H -1.165 -1.321 -6.922; H -3.126 -2.756 -6.327; H -3.866 -3.019 -3.984; H -2.673 -1.863 -2.110; O -1.086 -2.220 0.010; O 1.553 1.607 -1.211; O -1.508 -0.277 2.095; O 0.095 2.328 1.237; O -2.478 1.135 -0.814; O 1.592 -0.317 1.554; O 1.722 -1.387 -1.021; H 0.857 0.401 -5.509; H -0.743 -2.907 -0.621; H -1.056 -2.620 0.911; H 2.442 1.430 -0.806; H 1.584 1.318 -2.146; H -1.324 -1.154 2.505; H -1.352 0.425 2.782; H -0.593 2.921 0.834; H 0.950 2.736 1.026; H -2.757 0.874 -1.704; H -3.173 0.802 -0.195; H 1.352 0.205 2.336; H 1.540 -1.684 -1.942; H 1.912 -2.236 -0.544; O -4.002 0.364 1.290; H -4.693 -0.313 1.342; H -3.178 -0.040 1.662; O -0.884 -2.869 2.655; H 0.098 -2.967 2.755; H -1.299 -3.564 3.186; O 1.796 -2.784 2.478; H 2.435 -2.823 3.205; H 1.782 -1.830 2.156; O 1.508 -2.827 -3.347; H 1.467 -2.657 -4.299; H 2.370 -3.277 -3.167; O 2.152 -3.872 0.016; H 2.045 -3.642 0.970; H 1.289 -4.199 -0.305; O 3.710 -4.068 -2.304; H 4.508 -3.519 -2.271; H 3.323 -4.011 -1.403; O -2.031 3.598 0.194; H -2.266 2.812 -0.359; H -2.018 4.364 -0.400; O -0.148 -4.137 -1.627; H 0.336 -3.729 -2.385; H -0.798 -4.744 -2.011; O 1.859 0.981 -6.800; H 1.891 1.949 -6.871; H 2.788 0.712 -6.718; O -1.176 1.893 3.671; H -2.033 2.287 3.381; H -0.551 2.196 2.979; O 3.645 0.989 0.389; H 4.295 0.351 0.059; H 2.971 0.446 0.884; O -3.513 2.880 2.494; H -3.067 3.284 1.720; H -3.852 2.030 2.143"}], "run_times": ["a search by a learned potential (OrbMol-v2, with a cheap continuum), with single points and forces by B3LYP-D4 in C-PCM water in PySCF, 2 runs (35 to 39 atoms): 1,202 to 1,340 s each on 16 vCPUs (AMD EPYC, Intel Xeon).", "relaxation of the likeliest forms by B3LYP-D4 in C-PCM water, in PySCF, 4 runs (29 to 39 atoms): 361 to 2,206 s each on 16 vCPUs (AMD EPYC).", "a search by a learned potential (OrbMol-v2, with a cheap continuum), with single points by B3LYP-D4 in C-PCM water in PySCF (3 atoms): 18 s on 8 vCPUs (AMD EPYC).", "relaxation of the likeliest forms by B3LYP-D4 in C-PCM water, in PySCF (3 atoms): 17 s on 4 vCPUs (AMD EPYC).", "vibrations by B3LYP-D4 in C-PCM water, in PySCF (3 atoms): 5 s on 4 vCPUs (AMD EPYC).", "def2-TZVPD single points in PySCF, in four functionals in SMD water, and in ωB97M-V also in C-PCM and a vacuum (3 atoms): 11 s on 4 vCPUs (AMD EPYC).", "def2-TZVPD single points in PySCF, in four functionals in SMD water, and in ωB97M-V also in C-PCM and a vacuum, 2 runs (39 atoms): 794 to 958 s each on 16 vCPUs (AMD EPYC).", "def2-TZVPD single points in PySCF, in four functionals in SMD water, and in ωB97M-V also in C-PCM and a vacuum, 8 runs (29 to 36 atoms): 833 to 1,946 s each on 8 vCPUs (AMD EPYC, Intel Xeon).", "vibrations by B3LYP-D4 in C-PCM water, in PySCF, 6 runs (33 to 39 atoms): 1,280 to 3,240 s each on 32 vCPUs (AMD EPYC, Intel Xeon).", "a search of outer waters by a learned potential (OrbMol-v2, with a cheap continuum), 4 runs (65 to 75 atoms): 1,246 to 2,259 s each on 32 vCPUs (AMD EPYC).", "relaxation with outer waters by B3LYP-D4 in C-PCM water, in PySCF, 4 runs (65 to 75 atoms): 1,410 to 1,855 s each on 32 vCPUs (AMD EPYC).", "def2-TZVPD single points in PySCF, in three functionals in SMD water, 3 runs (71 to 75 atoms): 1,227 to 1,586 s each on 60 vCPUs (AMD EPYC, Intel Xeon).", "vibrations with outer waters by B3LYP-D4 in C-PCM water, in PySCF, 11 runs (71 to 75 atoms): 2,883 to 4,068 s each on 32 vCPUs (AMD EPYC, Intel Xeon).", "vibrations by B3LYP-D4 in C-PCM water, in PySCF, 2 runs (29 atoms): 991 to 1,660 s each on 16 vCPUs (AMD EPYC, Intel Xeon).", "def2-TZVPD single points in PySCF, in three functionals in SMD water (65 atoms): 1,526 s on 32 vCPUs (AMD EPYC)."]}